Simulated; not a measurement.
{"title": "HF breaking the Si–N back bond of (*N)₂SiF₂, with NH₃ as the proton's relay, on β-Si₃N₄(0001) with 6.0 F and 6.0 NH per nm² (after 1 HF)", "sort": "cleavage of a back bond", "process": "chemical etching, by neutral molecules or atoms in a vacuum, with no ions, light or solvent", "equation": "(*N)₂SiF₂ + HF(g) + NH₃(g) → (*N)SiF₃ + *NH + NH₃(g)", "notation": "A star marks an atom that is bound to the rest of the solid, a dot a dangling bond, and (g) one molecule or atom in the gas.", "surface": "β-Si₃N₄(0001) with 6.0 F and 6.0 NH per nm². The surface had already been through (*N)₂(*NH)SiF + HF(g) → (*N)₂SiF₂···*NH₂. Each earlier step gave the lowest such product that a search found, whatever its barrier. The reacting atom also has a dative bond to *NH₂, which the step's equation leaves out.", "molecules": ["HF, hydrogen fluoride", "NH₃, ammonia"], "series": [{"series": "A molecule breaks one of a surface atom's bonds (the etchant: HF; the surface: β-Si₃N₄(0001) with 6.0 F and 6.0 NH per nm²; the site: 1; the bond: to *N (a back bond); the atom's end groups: F₂; the atom's bonds to the solid: 2; the earlier steps: 1 × HF)", "what_changes": "the proton's relay", "here": "NH₃"}, {"series": "A molecule breaks one of a surface atom's bonds (the etchant: HF; the proton's relay: NH₃; the atom's end groups: F₂; the atom's bonds to the solid: 2; the earlier steps: 1 × HF; the kind of bond: one to the solid)", "what_changes": "the surface and its site, and where an atom has unlike bonds the one that breaks", "here": "β-Si₃N₄(0001) with 6.0 F and 6.0 NH per nm²; site 1; (*N)₂SiF₂; bond to *N (a back bond)"}, {"series": "A molecule breaks one of a surface atom's bonds (the etchant: HF; the proton's relay: NH₃; the surface: β-Si₃N₄(0001) with 6.0 F and 6.0 NH per nm²; the site: 1; the atom's end groups at first: F; the kind of bond: one to the solid; the earlier steps' gas: HF)", "what_changes": "the number of earlier steps on that atom, and where an atom has unlike bonds the one that breaks", "here": "1, (*N)₂SiF₂, bond to *N (a back bond)"}], "method": {"slab": "The slab was cut from the bulk crystal, with five atomic planes. Its lowest layers are held at the bulk's places, and their cut bonds are capped with H. Its top was annealed with the learned potential PET-MAD-S 1.6, and r²SCAN+rVV10 then chose among several forms. For this record DFT relaxed all but the 60 held atoms of the slab's 143 (Si₄₅N₆₀H₂₈F₁₀), in a periodic cell of 13.16 by 13.16 Å at 120° (1.50 nm²) that is 27.5 Å high. The cell's sides and the held atoms' places were set beforehand, with our DFT code, another plane-wave PAW code.", "dft": "Plane-wave PAW DFT in VASP 6.6.1, with a cutoff of 500 eV, the Γ point alone, Gaussian smearing of 0.01 eV and a dipole correction. Each gas is one molecule in a box, at the same cutoff. The PAW datasets are VASP's F_GW_new, H_GW, N_GW_new and Si, whose projectors are applied in real space on slabs. Structures were converged on r²SCAN+rVV10's own forces, to 0.03 eV/Å unless a doubt says otherwise, by our optimiser, in which a learned potential only chooses the next point. Each energy is then a single point from a fresh start, with its total moment held at a whole number. Where a closed shell on a slab had orbitals that polarise easily, or a narrow gap, a start with opposed moments was tried too, and a triplet if that won, if the gap was narrow or, in r²SCAN+rVV10, if one atom had filled and empty levels close together. A molecule with a small gap was tried at other total moments. Other methods began from r²SCAN+rVV10's moments, and on a slab kept an open shell's total. The lowest state is given, and that search can miss a lower one. The values in HSE06-D3(BJ), rev-vdW-DF2 and RPBE are such single points on r²SCAN+rVV10's structures, and not those methods' own minima or saddles. RPBE has no dispersion term, so can put a state that dispersion binds, as it does a large adsorbed molecule, far too high. Short launches in RPBE start each run, seed its spins, and print the charges of r²SCAN+rVV10's orbitals, which they then hold still. Their energies and forces, of which VASP can warn, aren't used. HSE06's exact exchange is on VASP's coarser grid (PRECFOCK = Fast), which by an estimate puts about 1% of such cases off by 0.02 to 0.05 eV, or over 10% of a small value.", "search": "Paths were searched with the potential PET-MAD (PET-MAD-S 1.6, learned from r²SCAN without spin), with D3(BJ) added. From 2 choices of reacting atoms it relaxed 153 poses with the bonds half made, tried to climb from 5 of them to saddles, and drove the bonds from 42 other starts, and found 2 paths, repeats included. One of the lowest paths was then tried in DFT. Each saddle has a negative curvature in DFT, and was followed down on both sides. A lower path, or another reaction altogether, may exist. Any barrier between the gas and the path's start wasn't searched for in DFT. Beside those counts, a second search from 23 new starts, with another learned potential, offered DFT no further path. The lowest product was also sought by a second search, from new starts. Adsorbed forms were then sought again, by 347 relaxations on PET-MAD, this time also keeping those in which a proton passes to a base. Some began on the nearby NH₂ groups, which was only tried for hydrogen halides. DFT relaxed none of the new forms. ", "zero_point_terms": "They are harmonic, from the vibrations of 18 atoms at and around the reacting bonds, with all the others held. DFT's are from central differences of 0.03 Å, which soften the turning of an X–H, so that a free H₂'s or HF's reads up to about 200i cm⁻¹. "}, "known_errors": ["Where 17 saddles from the same search were set against experiments, mostly for small molecules on silicon and metals, r²SCAN+rVV10's energy from the gas was off by 0.38 eV on average (70% of their mean size), and too low in 16. Against seven measured activation energies of eliminations from silanes, halodisilanes and germanes in the gas, r²SCAN+rVV10 with zero-point terms was off by 0.18 eV on average (8%), and missed our mark on the changes between like reactions (0.28 eV off, or about 100% of their mean size). On those molecules ωB97M-V (7%) and CCSD(T) (5%) met our marks. The highest step of one atom's removal didn't predict the measured activation energies of eight whole etches of Si and SiO₂, and missed our mark. Three of those, all by halogens or their atoms, had a stage for which no path to a stable product was found, and the other five were off by 0.8 eV on average (about 80%). These checks, and any counts of repeated searches, are from calculations in our DFT code, another code. The quickest 26 of 28 steps that were searched afresh in both codes had the same sort of outcome, though in one a search found only a part of the path. Their r²SCAN+rVV10 barriers and other energies differed by a mean 0.018 eV (under 2%), and by at most 0.05 eV but for two reaction energies (0.13 and 0.28 eV), whose searches probably found different products. The other 2 weren't compared.", "In a random 44 steps with a whole barrier, a harder search from another seed moved that by a mean 0.04 eV (3%), and lowered no highest saddle by over 0.05 eV, but in two it found only a barrier 0.3 or 0.5 eV (5 or 48%) higher. Of eight with a partial or stray path, it lowered one by 1.05 eV (75% of those barriers' mean). Of 11 with no barrier, it gave a saddle in one. ", "Energies are electronic ones, extrapolated to no smearing, with no zero-point, thermal or entropy terms and no spin–orbit coupling. They hold for this slab and coverage, and the slab's size wasn't varied for this case.", "A lower adsorbed form may still lie nearby. ", "A surface that earlier steps prepared may not be in its lowest form. "], "doubts": ["Some of these results are doubtful; see the notes after them."], "reacting_bonds": {"mechanism_searched": "The reacting Si atom gains F, and the N atom from which it parts gains H. The proton goes by way of NH₃, which takes it and gives up one of its own.", "site_and_mechanism": "by a relay", "bonds_to_form": ["Si85–F144", "N146–H145", "N79–H147"], "bonds_to_break": ["F144–H145", "N146–H147", "Si85–N79"]}, "outcome": "4 saddles were found on the path. On the way other bonds change, and later change back (in intermediate 3, N103–H147 formed). A proton is held on the way by the surface's own N, so the surface helps this path as a base or a relay would. The relay gives its proton to a neighbouring NH, and the highest saddle is that proton's shift after the bond has parted, without the relay. The other Si–N bond that parts is only a dative one. ", "values": [{"quantity": "barrier, with further reactions", "definition": "The energy of saddle 4 less that of the adsorbed complex. It's the path's largest rise from a minimum to a later saddle. The path itself starts 0.39 eV above the latter, and no barrier between those two was calculated. Each method takes its own largest such value, among the sound states that it calculated, so in RPBE it's from the adsorbed complex to saddle 2. It isn't that of the equation as written, since other bonds have changed too (in saddle 4, Si85–N99 parted or parting).", "eV": {"r²SCAN+rVV10": 1.53, "HSE06-D3(BJ)": 1.59, "rev-vdW-DF2": 1.48, "RPBE": 1.42}, "agreement": "The slab's 3 methods with dispersion span 0.11 eV, or 7% of r²SCAN+rVV10's value.", "zero_point_term_to_add_eV": {"r²SCAN+rVV10": -0.14}}, {"quantity": "saddle's energy from the gas, with further reactions", "definition": "The energy of saddle 4 less that of the reactants apart. It's negative where the saddle lies below the gas's level. Each method takes its own largest such value, among the sound states that it calculated, so in RPBE it's from the reactants apart to saddle 2. It isn't that of the equation as written, since other bonds have changed too (in saddle 4, Si85–N99 parted or parting).", "eV": {"r²SCAN+rVV10": 0.02, "HSE06-D3(BJ)": 0.25, "rev-vdW-DF2": 0.07, "RPBE": 0.68}, "agreement": "The slab's 3 methods with dispersion agree on the sign, and span 0.23 eV.", "zero_point_term_to_add_eV": {"r²SCAN+rVV10": 0.01}}, {"quantity": "reverse barrier, with further reactions", "definition": "The energy of saddle 4 less that of the path's end. It's the largest such rise on the way back from the path's end. Each method takes its own largest such value, among the sound states that it calculated, so in RPBE it's from the path's end to saddle 2. It isn't that of the equation as written, since other bonds have changed too (in saddle 4, Si85–N99 parted or parting).", "eV": {"r²SCAN+rVV10": 1.92, "HSE06-D3(BJ)": 1.94, "rev-vdW-DF2": 1.76, "RPBE": 2.24}, "agreement": "The slab's 3 methods with dispersion span 0.18 eV, or 9% of r²SCAN+rVV10's value.", "zero_point_term_to_add_eV": {"r²SCAN+rVV10": -0.14}}, {"quantity": "largest rise, with further reactions", "definition": "Each method's own largest rise from one state to a later one, between the reactants and the products, among the states that it calculated. In r²SCAN+rVV10 it's from the adsorbed complex to saddle 4. It isn't that of the equation as written, since other bonds have changed too (in saddle 4, Si85–N99 parted or parting).", "eV": {"r²SCAN+rVV10": 1.53, "HSE06-D3(BJ)": 1.59, "rev-vdW-DF2": 1.48, "RPBE": 1.42}, "agreement": "The slab's 3 methods with dispersion span 0.11 eV, or 7% of r²SCAN+rVV10's value.", "zero_point_term_to_add_eV": {"r²SCAN+rVV10": -0.14}}, {"quantity": "adsorption energy", "definition": "The energy of the adsorbed complex less that of the reactants apart. It's negative where the gas binds, before it reacts. Only places near the reacting sites were searched.", "eV": {"r²SCAN+rVV10": -1.52, "HSE06-D3(BJ)": -1.35, "rev-vdW-DF2": -1.41, "RPBE": -0.74}, "agreement": "The slab's 3 methods with dispersion agree on the sign, and span 0.17 eV, or 11% of r²SCAN+rVV10's value. RPBE, without dispersion, has the same sign as r²SCAN+rVV10.", "zero_point_term_to_add_eV": {"r²SCAN+rVV10": 0.15}}, {"quantity": "reaction energy", "definition": "The energy of the products apart less that of the reactants apart. It's negative where the step releases energy. The surface after was relaxed from this path's end, and may not be in its lowest form.", "eV": {"r²SCAN+rVV10": -1.39, "HSE06-D3(BJ)": -1.2, "rev-vdW-DF2": -1.2, "RPBE": -1.43}, "agreement": "The slab's 3 methods with dispersion agree on the sign, and span 0.19 eV, or 14% of r²SCAN+rVV10's value. RPBE, without dispersion, has the same sign as r²SCAN+rVV10.", "zero_point_term_to_add_eV": {"r²SCAN+rVV10": 0.07}}, {"quantity": "reaction energy to the lowest product found", "definition": "The same equation's energy, to the lowest product of a separate search over sites and conformers, which a learned potential proposed and DFT relaxed. No path to that product is given. This case's series take this value. Its route or site: by a relay. In it N79 is bonded to H147, Si43 and Si67; Si85 is bonded to F142, F133, F144 and N94; F144 is bonded to Si85; H147 is bonded to N79. The lowest product also has Si85–N99 parted, which its energy includes.", "eV": {"r²SCAN+rVV10": -1.72, "HSE06-D3(BJ)": -1.49, "rev-vdW-DF2": -1.49, "RPBE": -1.56}, "agreement": "The slab's 3 methods with dispersion agree on the sign, and span 0.23 eV, or 13% of r²SCAN+rVV10's value. RPBE, without dispersion, has the same sign as r²SCAN+rVV10."}, {"quantity": "reaction energy before anything leaves", "definition": "The energy of the path's end less that of the reactants apart.", "eV": {"r²SCAN+rVV10": -1.91, "HSE06-D3(BJ)": -1.69, "rev-vdW-DF2": -1.68, "RPBE": -1.56}, "agreement": "The slab's 3 methods with dispersion agree on the sign, and span 0.23 eV, or 12% of r²SCAN+rVV10's value. RPBE, without dispersion, has the same sign as r²SCAN+rVV10.", "zero_point_term_to_add_eV": {"r²SCAN+rVV10": 0.15}}, {"quantity": "desorption energy of what leaves", "definition": "The energy of the products apart less that of the path's end. It includes the surface's relaxation afterwards, and no barrier to it was searched for. In r²SCAN+rVV10 its surface after the step lies 0.33 eV above the lowest product found, so a better way to the gas may need up to that much less.", "eV": {"r²SCAN+rVV10": 0.52, "HSE06-D3(BJ)": 0.49, "rev-vdW-DF2": 0.48, "RPBE": 0.12}, "agreement": "The slab's 3 methods with dispersion agree on the sign, and span 0.04 eV, or 8% of r²SCAN+rVV10's value. RPBE, without dispersion, has the same sign as r²SCAN+rVV10.", "zero_point_term_to_add_eV": {"r²SCAN+rVV10": -0.08}}], "notes": ["Where two minima follow each other on the path, the saddle between them wasn't located. They can differ in conformation or in bonding.", "No saddle was located between intermediate 1 and intermediate 2. But a chain of 13 DFT points joins them, in steps of at most 0.45 Å for an atom and 0.15 Å for a bond, and in r²SCAN+rVV10 its top lies at -1.10 eV, against +0.02 eV for saddle 4.", "No saddle was located between intermediate 4 and intermediate 5. But a chain of 13 DFT points joins them, in steps of at most 0.45 Å for an atom and 0.15 Å for a bond, and in r²SCAN+rVV10 its top lies at -0.72 eV, against +0.02 eV for saddle 4.", "No rate is given, since the barrier or the vibrations that were calculated don't support one."], "states": {"about": "All of these are r²SCAN+rVV10's, unless a key names another method. An atom's number is its place in the cell, and a bonded neighbour is any atom within about 1.3 times the sum of the covalent radii, which at a saddle can be a mere contact. Energies count from the surface before the step, with any arriving gas far away. An imaginary wavenumber is from DFT's curvature along a direction that the optimiser's model gave, so its size is roughly a lower limit. Stiff vibrations are the harmonic ones above 1300 cm⁻¹, of the atoms around the reacting bonds alone. A slab's gap and edges are those of the whole thin slab at its k-points, surface states and underside included, so they aren't the material's own. Where a molecule has no bound empty level, its LUMO is a state of its box. The dipole is the whole cell's, and is positive where its positive end is on top. Bader's charges are from VASP's smooth valence density, in basins that critic2 found, and in tests lay up to 0.23 e from those of our DFT code (about 6% of Si's, and 10% of H's). ", "in_order": [{"state": "the surface before the step", "is": "a minimum", "lengths_Å": {"Si85–N79": 1.82}, "stiff_vibrations_per_cm": [1582, 3389, 3413, 3525], "bonded_neighbours_Å": {"N79": "Si67 1.73, Si43 1.73, Si85 1.82", "Si85": "F133 1.65, F142 1.66, N94 1.74, N79 1.82, N99 1.96"}, "bader_charges_e": {"N79": -2.29, "Si85": 3.18}, "gap_eV": {"r²SCAN+rVV10": 4.57, "HSE06-D3(BJ)": 5.0}, "band_edges_from_the_vacuum_eV": {"r²SCAN+rVV10": {"highest_filled": -6.47, "lowest_empty": -1.9}, "HSE06-D3(BJ)": {"highest_filled": -7.13, "lowest_empty": -2.13}}, "dipole_e_Å": -1.12}, {"state": "the first arriving gas", "is": "a molecule of HF", "lengths_Å": {"F144–H145": 0.92}, "stiff_vibrations_per_cm": [4055], "bonded_neighbours_Å": {"F144": "H145 0.92", "H145": "F144 0.92"}, "bader_charges_e": {"F144": -0.77, "H145": 0.77}, "homo_lumo_gap_eV": {"r²SCAN+rVV10": 9.72, "HSE06-D3(BJ)": 10.73}}, {"state": "the second arriving gas", "is": "a molecule of NH₃", "lengths_Å": {"N146–H147": 1.01}, "stiff_vibrations_per_cm": [1663, 1665, 3449, 3570, 3574], "bonded_neighbours_Å": {"N146": "H148 1.01, H147 1.01, H149 1.01", "H147": "N146 1.01"}, "bader_charges_e": {"N146": -1.23, "H147": 0.41}, "homo_lumo_gap_eV": {"r²SCAN+rVV10": 6.21, "HSE06-D3(BJ)": 6.75}}, {"state": "the adsorbed complex", "is": "a minimum off the path, the lowest that was found with the gas whole, which may lie at another site", "energy_eV": -1.52, "lengths_Å": {"N146–H145": 1.35, "F144–H145": 1.08, "N146–H147": 1.02, "H147–F142": 1.88, "F144–H132": 2.01}, "bonded_neighbours_Å": {"H132": "N99 1.03", "F142": "Si85 1.70", "F144": "H145 1.08", "H145": "F144 1.08, N146 1.35", "N146": "H148 1.01, H149 1.01, H147 1.02, H145 1.35", "H147": "N146 1.02"}, "bader_charges_e": {"H132": 0.51, "F142": -0.86, "F144": -0.8, "H145": 0.67, "N146": -1.29, "H147": 0.53, "sum over the atoms from the gas": 0.03}, "gap_eV": {"r²SCAN+rVV10": 4.61, "HSE06-D3(BJ)": 4.99}, "dipole_e_Å": -0.38}, {"state": "the path's start", "is": "a minimum", "energy_eV": -1.12, "lengths_Å": {"Si85–F144": 3.04, "N146–H145": 1.42, "N79–H147": 5.4, "F144–H145": 1.04, "N146–H147": 1.01, "Si85–N79": 1.86}}, {"state": "saddle 1", "is": "a saddle", "energy_eV": -1.04, "lengths_Å": {"Si85–F144": 2.32, "N146–H145": 1.24, "N79–H147": 5.16, "F144–H145": 1.17, "N146–H147": 1.01, "Si85–N79": 1.86}, "angles_deg": {"H145–F144–Si85": 104, "N79–Si85–F144": 88, "F144–H145–N146": 171, "H147–N146–H145": 114, "N146–H147–N79": 66, "Si85–N79–H147": 48}, "bonded_neighbours_Å": {"N79": "Si67 1.73, Si43 1.74, Si85 1.86", "Si85": "F133 1.66, F142 1.71, N94 1.76, N79 1.86, N99 1.90", "F144": "H145 1.17", "H145": "F144 1.17, N146 1.24", "N146": "H148 1.01, H147 1.01, H149 1.02, H145 1.24", "H147": "N146 1.01"}, "bader_charges_e": {"N79": -2.28, "Si85": 3.19, "F144": -0.8, "H145": 0.65, "N146": -1.28, "H147": 0.48}, "gap_eV": {"r²SCAN+rVV10": 4.6, "HSE06-D3(BJ)": 5.0}, "dipole_e_Å": -0.16}, {"state": "intermediate 1", "is": "a minimum", "energy_eV": -1.21, "lengths_Å": {"Si85–F144": 1.76, "N146–H145": 1.04, "N79–H147": 4.97, "F144–H145": 1.76, "N146–H147": 1.01, "Si85–N79": 1.88}}, {"state": "intermediate 2", "is": "a minimum", "energy_eV": -1.21, "lengths_Å": {"Si85–F144": 1.76, "N146–H145": 1.01, "N79–H147": 4.07, "F144–H145": 3.23, "N146–H147": 1.04, "Si85–N79": 1.88}}, {"state": "saddle 2", "is": "a saddle", "energy_eV": -0.54, "lengths_Å": {"Si85–F144": 1.74, "N146–H145": 1.01, "N79–H147": 3.25, "F144–H145": 3.2, "N146–H147": 1.51, "Si85–N79": 1.95}, "angles_deg": {"H145–F144–Si85": 114, "N79–Si85–F144": 86, "F144–H145–N146": 51, "H147–N146–H145": 116, "N146–H147–N79": 134, "Si85–N79–H147": 61}, "imaginary_wavenumber_per_cm": 491, "bonded_neighbours_Å": {"N79": "Si67 1.69, Si43 1.71, Si85 1.95", "Si85": "F133 1.67, F142 1.69, F144 1.74, N94 1.86, N99 1.93, N79 1.95", "F144": "Si85 1.74", "H145": "N146 1.01", "N146": "H145 1.01, H148 1.01, H149 1.02", "H147": "N103 1.18"}, "bader_charges_e": {"N79": -2.26, "Si85": 3.23, "F144": -0.87, "H145": 0.46, "N146": -1.27, "H147": 0.56}, "gap_eV": {"r²SCAN+rVV10": 4.54, "HSE06-D3(BJ)": 4.92}, "dipole_e_Å": -0.75, "other_bonds_since_the_reactants": "N103–H147 formed"}, {"state": "intermediate 3", "is": "a minimum", "energy_eV": -0.86, "lengths_Å": {"Si85–F144": 1.81, "N146–H145": 1.01, "N79–H147": 2.52, "F144–H145": 3.65, "N146–H147": 2.78, "Si85–N79": 2.01}, "other_bonds_since_the_reactants": "N103–H147 formed"}, {"state": "saddle 3", "is": "a saddle", "energy_eV": -0.46, "lengths_Å": {"Si85–F144": 1.64, "N146–H145": 1.01, "N79–H147": 2.48, "F144–H145": 3.67, "N146–H147": 3.01, "Si85–N79": 3.09}, "angles_deg": {"H145–F144–Si85": 118, "N79–Si85–F144": 70, "F144–H145–N146": 45, "H147–N146–H145": 115, "N146–H147–N79": 109, "Si85–N79–H147": 66}, "bonded_neighbours_Å": {"N79": "Si67 1.63, Si43 1.65", "Si85": "F142 1.59, F144 1.64, F133 1.65, N94 1.72, N99 2.16", "F144": "Si85 1.64", "H145": "N146 1.01", "N146": "H145 1.01, H149 1.02, H148 1.02", "H147": "N103 1.03"}, "bader_charges_e": {"N79": -2.23, "Si85": 3.21, "F144": -0.85, "H145": 0.43, "N146": -1.27, "H147": 0.55}, "gap_eV": {"r²SCAN+rVV10": 4.22, "HSE06-D3(BJ)": 4.63}, "dipole_e_Å": -0.8, "other_bonds_since_the_reactants": "N103–H147 formed"}, {"state": "intermediate 4", "is": "a minimum", "energy_eV": -0.77, "lengths_Å": {"Si85–F144": 1.59, "N146–H145": 1.01, "N79–H147": 2.49, "F144–H145": 3.72, "N146–H147": 3.15, "Si85–N79": 3.68}, "other_bonds_since_the_reactants": "N103–H147 formed, and Si85–N99 parted"}, {"state": "intermediate 5", "is": "a minimum", "energy_eV": -0.75, "lengths_Å": {"Si85–F144": 1.58, "N146–H145": 1.02, "N79–H147": 2.45, "F144–H145": 4.76, "N146–H147": 3.11, "Si85–N79": 4.26}, "other_bonds_since_the_reactants": "N103–H147 formed, and Si85–N99 parted"}, {"state": "saddle 4", "is": "a saddle", "energy_eV": 0.02, "lengths_Å": {"Si85–F144": 1.58, "N146–H145": 1.02, "N79–H147": 1.45, "F144–H145": 4.64, "N146–H147": 3.53, "Si85–N79": 4.35}, "angles_deg": {"H145–F144–Si85": 93, "N79–Si85–F144": 82, "F144–H145–N146": 23, "H147–N146–H145": 122, "N146–H147–N79": 120, "Si85–N79–H147": 79}, "imaginary_wavenumber_per_cm": 1577, "bonded_neighbours_Å": {"N79": "Si67 1.67, Si43 1.68", "Si85": "F142 1.57, F144 1.58, F133 1.59, N94 1.69", "F144": "Si85 1.58", "H145": "N146 1.02", "N146": "H148 1.01, H145 1.02, H149 1.02", "H147": "N103 1.31, Si67 1.79"}, "bader_charges_e": {"N79": -2.12, "Si85": 3.23, "F144": -0.84, "H145": 0.45, "N146": -1.27, "H147": 0.47}, "gap_eV": {"r²SCAN+rVV10": 4.51, "HSE06-D3(BJ)": 4.88}, "dipole_e_Å": -0.68, "other_bonds_since_the_reactants": "Si67–H147 and N103–H147 formed, and Si85–N99 parted"}, {"state": "the path's end", "is": "a minimum", "energy_eV": -1.91, "lengths_Å": {"Si85–F144": 1.57, "N146–H145": 1.02, "N79–H147": 1.03, "F144–H145": 5.2, "N146–H147": 4.35, "Si85–N79": 4.47}, "bonded_neighbours_Å": {"N79": "H147 1.03, Si43 1.69, Si67 1.69", "Si85": "F142 1.57, F144 1.57, F133 1.58, N94 1.70", "F144": "Si85 1.57", "H145": "N146 1.02", "N146": "H149 1.01, H145 1.02, H148 1.02", "H147": "N79 1.03"}, "bader_charges_e": {"N79": -2.07, "Si85": 3.23, "F144": -0.83, "H145": 0.45, "N146": -1.28, "H147": 0.51}, "gap_eV": {"r²SCAN+rVV10": 4.54, "HSE06-D3(BJ)": 4.96}, "dipole_e_Å": -0.8, "other_bonds_since_the_reactants": "Si85–N99 parted"}, {"state": "the surface after the step", "is": "a minimum", "lengths_Å": {"Si85–F144": 1.57, "N79–H147": 1.03, "Si85–N79": 4.36}, "stiff_vibrations_per_cm": [1582, 3219, 3502, 3521, 3600], "bonded_neighbours_Å": {"N79": "H147 1.03, Si43 1.69, Si67 1.69", "Si85": "F142 1.57, F144 1.57, F133 1.58, N94 1.71", "F144": "Si85 1.57", "H147": "N79 1.03"}, "bader_charges_e": {"N79": -2.07, "Si85": 3.23, "F144": -0.83, "H147": 0.52}, "gap_eV": {"r²SCAN+rVV10": 4.58, "HSE06-D3(BJ)": 4.96}, "band_edges_from_the_vacuum_eV": {"r²SCAN+rVV10": {"highest_filled": -6.36, "lowest_empty": -1.78}, "HSE06-D3(BJ)": {"highest_filled": -7.04, "lowest_empty": -2.08}}, "dipole_e_Å": -1.05, "other_bonds_since_the_reactants": "Si85–N99 parted"}, {"state": "the leaving gas", "is": "a molecule of NH₃", "lengths_Å": {"N146–H145": 1.01}, "stiff_vibrations_per_cm": [1661, 1662, 3443, 3564, 3565], "bonded_neighbours_Å": {"H145": "N146 1.01", "N146": "H149 1.01, H148 1.01, H145 1.01"}, "bader_charges_e": {"H145": 0.39, "N146": -1.2}, "homo_lumo_gap_eV": {"r²SCAN+rVV10": 6.21, "HSE06-D3(BJ)": 6.76}}]}, "structures": {"about": "Positions in Å of the reacting groups and the atoms that hold them, with the vacuum along +z. The minima and saddles are r²SCAN+rVV10's. The slab is periodic in its plane, so two bonded atoms may be printed a cell apart.", "the path's start": "Si43 1.52 2.19 10.15; Si67 2.64 -0.17 11.60; N79 1.93 1.40 11.64; Si85 1.67 2.20 13.30; N94 2.25 3.81 13.08; N99 -0.20 2.25 13.00; N103 2.14 -1.14 12.93; F133 2.76 1.18 13.99; F142 1.15 2.47 14.90; F144 0.02 0.01 14.62; H145 0.58 0.09 15.49; N146 1.39 0.32 16.63; H147 2.19 -0.29 16.76; H148 0.88 0.37 17.51; H149 1.73 1.26 16.40", "saddle 1": "Si43 1.51 2.18 10.16; Si67 2.66 -0.17 11.59; N79 1.88 1.37 11.65; Si85 1.58 2.12 13.33; N94 2.21 3.75 13.11; N99 -0.25 2.46 12.98; N103 2.28 -1.21 12.90; F133 2.77 1.19 14.02; F142 1.07 2.41 14.94; F144 0.33 0.24 13.88; H145 0.59 0.03 15.00; N146 0.93 0.01 16.19; H147 1.67 -0.67 16.39; H148 0.15 -0.16 16.81; H149 1.28 0.96 16.31", "saddle 2": "Si43 1.51 2.18 10.16; Si67 2.65 -0.12 11.59; N79 1.89 1.38 11.62; Si85 1.47 2.01 13.42; N94 2.18 3.70 13.13; N99 -0.33 2.59 13.01; N103 2.29 -1.15 13.05; F133 2.86 1.29 13.99; F142 1.05 2.38 15.01; F144 0.57 0.53 13.59; H145 1.43 -1.26 16.09; N146 1.96 -0.54 15.61; H147 2.06 -0.70 14.11; H148 2.86 -0.44 16.07; H149 1.47 0.34 15.70", "saddle 3": "Si43 1.52 2.16 10.17; Si67 2.67 -0.13 11.49; N79 1.93 1.32 11.54; Si85 1.51 2.63 14.31; N94 2.13 3.88 13.31; N99 -0.30 2.48 13.15; N103 2.12 -1.02 13.02; F133 2.91 2.43 15.17; F142 0.57 3.15 15.49; F144 1.24 1.01 14.39; H145 3.86 -1.07 15.90; N146 3.85 -0.31 15.22; H147 1.48 -0.29 13.37; H148 4.81 0.02 15.16; H149 3.32 0.46 15.63", "saddle 4": "Si43 1.49 2.15 10.17; Si67 2.76 -0.19 11.45; N79 1.90 1.23 11.52; Si85 2.12 3.54 15.20; N94 2.29 4.00 13.58; N99 -0.18 2.53 12.94; N103 1.94 -0.83 12.92; F133 3.35 2.62 15.61; F142 2.14 4.74 16.22; F144 0.85 2.68 15.55; H145 3.31 -1.24 15.83; N146 3.08 -0.31 15.52; H147 1.38 0.28 12.48; H148 3.88 0.28 15.73; H149 2.32 0.03 16.11", "the path's end": "Si43 1.50 2.20 10.10; Si67 2.69 -0.23 11.54; N79 1.98 1.30 11.45; Si85 2.08 3.68 15.23; N94 2.23 4.03 13.57; N99 -0.17 2.25 12.93; N103 2.15 -1.03 12.96; F133 3.26 2.71 15.67; F142 2.19 4.94 16.16; F144 0.76 2.92 15.61; H145 4.17 -1.01 15.64; N146 3.98 -0.05 15.35; H147 1.32 1.42 12.23; H148 4.86 0.46 15.44; H149 3.36 0.35 16.03"}, "notes_on_the_results": {"doubts": ["The crystal's own narrow channels run straight through the slab, to its held back. Its lowest empty level lies at its back.", "By intermediate 4, Si85–N99 parted too. The equation doesn't show that, and the energies include it."]}, "run_times": ["search for the lowest product with the learned potential PET-MAD and D3(BJ), 5 runs (143 to 149 atoms): 277 to 757 s each on 16 vCPUs (AMD EPYC).", "relaxations with the learned potential PET-MAD and D3(BJ) (143 atoms): 330 s on 8 vCPUs (Intel Xeon).", "search for the step's paths with the learned potential PET-MAD and D3(BJ) (149 atoms): 18,484 s on 16 vCPUs (AMD EPYC).", "starts for a second search with the learned potential PET-MAD and D3(BJ) (149 atoms): 896 s on 8 vCPUs (AMD EPYC).", "searches for saddles and their ends with a learned potential, and not DFT (149 atoms): 76 s on one shared H100.", "first guesses at the step's saddles with the learned potential PET-MAD and D3(BJ) (145 atoms): 421 s on 16 vCPUs (AMD EPYC).", "relaxations with a learned potential, and not DFT (145 atoms): 48 s on one shared H100.", "search for adsorbed complexes with the learned potential PET-MAD and D3(BJ), 6 runs (149 atoms): 508 to 1,153 s each on 16 vCPUs (AMD EPYC, Intel Xeon).", "single points of a molecule or a capped cluster in HSE06-D3(BJ), ωB97M-V, r²SCAN+rVV10, in a triple-zeta basis, in PySCF, 3 runs (2 to 4 atoms): 8 to 16 s each on 8 vCPUs (AMD EPYC)."]}